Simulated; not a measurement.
{"formula": "Mg3As2", "space_group": "Ia-3", "property": "point defect", "of": {"defect": "Li on Mg's site"}, "method": {"name": "HSE06 supercell at one k-point, with the atoms held where r²SCAN left them after a search in PBEsol, and corrected for its size", "program": "VASP 6.6.1, with our DFT code for the band gap and the permittivities, and pydefect 0.10.1 for the correction", "known_error": "Only two deep acceptors' levels were checked, which were 0.06 and 0.13 eV deeper than measured; it binds localised holes less deeply than our study in r²SCAN, by up to 2 eV in the widest gaps."}, "notes": ["Charges from +1 to −1 were calculated, in a supercell of 80 atoms whose images lie 12.4 Å apart. There, at one mean-value k-point, away from Γ, VASP relaxed ten defect structures with PBEsol, and then, with r²SCAN, the best at each charge that the defect held. A relaxation stops, often at its first step in the second functional, once it is predicted to gain under 4 meV more in the first or 8 meV in the second, and that gain is counted. One that runs out of steps may have up to 50 meV left. The size correction (after Kumagai and Oba) uses a static permittivity of 11.7.", "Only the nearest neighbours are listed, so longer bonds may be left out.", "A shallow level's depth isn't the hybrid's own, since the model takes its mass and permittivity from the study in r²SCAN.", "The remaining notes are on the crystal's structure and ground state.", "The gap in r²SCAN is typically 20 to 30% too narrow, by our tests."], "structure": {"cell": {"a": 12.362}, "sites": [["Mg", "48e", 0.105, 0.1357, 0.6295], ["As", "8a", 0, 0, 0], ["As", "24d", 0.2722, 0, 0.25]], "relaxed_in": "r²SCAN", "starting_structure": "a calculated one from the Materials Project"}, "values": {"host_band_gap_eV": 2.05, "stable_charges": [0, -1], "further_charges_may_be_stable": true, "transition_levels": [{"charges": "0/-1", "above_valence_band_eV": 0.13, "below_conduction_band_eV": 1.92, "kind": "shallow acceptor"}]}, "ground_state": {"method": "r²SCAN", "program": "our DFT code", "energy_above_hull_meV_per_atom": 0, "magnetic_order": "none"}, "notes_on_the_results": {"notes": ["VASP then ran HSE06 on three of the defect's structures and on the perfect cell, with the atoms held. Those are the states that were stable in r²SCAN or might become so, and the hybrid hasn't tested any other charge. The valence-band top is the perfect cell's highest level, moved by r²SCAN's step from its k-point to the true top, and the gap of 2.1 eV is HSE06's by our DFT code.", "As the Fermi level rises through the gap, the defect's charge goes from 0 to −1. (0/−1) is shallow: no deeper state of its hole was found, and a hydrogen-like model with a calculated band mass of 1.3 free-electron masses binds it by roughly 0.13 eV. No positive state was found to be stable in the gap (but no starting structure put a second hole into the first one's distortion).", "Counting from the valence-band top, the study from r²SCAN's energies, in the same gap, has (0/−1) at 0.23 eV. That study's energy at a charge of 0 isn't plain r²SCAN's, whose self-interaction tends to spread a carrier. The trapped hole's energy is taken from its orbital, as calculated in the same structure without that carrier.", "At a charge of −1, it has 4 As at 2.59 to 2.73 Å, where Mg had 4 As at 2.61 to 2.71 Å."]}, "run_times": {"this_property": ["Our DFT code, r²SCAN single point (40 atoms, 3×3×3 k-mesh): 24 s on 4 vCPUs (Intel Xeon).", "Our DFT code, HSE06 single point (40 atoms, 2×2×2 k-mesh): 64 s on 32 vCPUs (Intel Xeon).", "Our DFT code, r²SCAN single point with band energies (40 atoms, 3×3×3 k-mesh, bands at 4 k-points): 10 s on 16 vCPUs (Intel Xeon).", "Our DFT code, r²SCAN DFPT Γ-point phonons, permittivity and Born charges with their ground state (40 atoms, 3×3×3 k-mesh, further k-points of its own for the field's response): 2.6 min on 16 vCPUs (AMD EPYC).", "pydefect, finite-size charge corrections, 18 runs: 2 to 3 s each on 4 vCPUs, summing to 42 s.", "Its runs, timed or not, include those on the perfect crystal, and the semilocal search for the defect's structures."]}}